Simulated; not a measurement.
{"formula": "Y4RuAu", "space_group": "C2/c", "property": "relaxed structure and formation energy", "method": {"name": "r²SCAN", "program": "our DFT code", "known_error": "On alloys and other crystals with few anions or none in our tests, it missed measured formation enthalpies by 0.05 eV per atom and volumes by 1.5% on average. Its competing phases and elements may have used any of our builds. Put on one zero, their energies agreed within 0.13 meV per atom in nine of ten, but about one magnetic run in fifty ended in another state."}, "notes": ["A learned potential took the relaxation's first steps, and DFT finished it. No distortion of lower symmetry was looked for, except any that an order of spins or orbitals brings, so the crystal may be unstable against one.", "The values with spin–orbit coupling rest on a further run, with no atom moved. All the others leave it out. In our tests on six compounds, our DFT code and VASP differed by 0.01 eV per atom on average in the coupling's effect on the formation energy.", "The hull is built from a list of measured and predicted phases of these elements, in the same method. Most of those were relaxed by a learned potential and then loosely by DFT, which in a few left the potential's cell as it was.", "In our tests the cohesive energies of 22 transition metals missed by 0.4 eV per atom on average, and a compound carries its elements' errors in proportion.", "The states at the Fermi level are averaged over about 0.1 eV.", "A label such as Y1 counts that element's sites, in the structure's order.", "The formation energy is relative to hcp Y (ferromagnetic in r²SCAN, unlike the real metal; the moments lower that metal by about 40 meV per Y atom), hcp Ru and fcc Au.", "Our list of phases has no other structure of this formula, so none was compared."], "values": {"formation_energy_eV_per_atom": -0.507, "energy_above_hull_meV_per_atom": 18, "cohesive_energy_eV_per_atom": 4.87, "band_gap_eV": 0.0, "states_at_fermi_level_per_eV_per_atom": 0.87, "unenhanced_sommerfeld_coefficient_mJ_per_K2_per_mol_of_atoms": 2.05, "density_g_per_cm3": 6.92, "volume_Å3_per_atom": 26.15, "magnetic_order": "none", "formation_energy_with_spin_orbit_eV_per_atom": -0.52, "band_gap_with_spin_orbit_eV": 0.0, "states_at_fermi_level_with_spin_orbit_per_eV_per_atom": 0.86, "dimensions_of_bonding": 3, "is_polar": false, "nearest_neighbours_Å": {"Y–Ru": 2.73, "Y–Au": 3.0}, "neighbours": {"Y1": "2 Ru at 2.73 and 2.77 Å, 2 Au at 3.02 and 3.33 Å and 6 Y at 3.27 to 3.58 Å", "Y2": "2 Ru at 2.96 and 3.16 Å, 2 Au at 3.00 and 3.09 Å and 6 Y at 3.46 to 3.68 Å", "Ru": "8 Y at 2.73 to 3.16 Å and 2 Ru at 3.15 Å", "Au": "8 Y at 3.00 to 3.33 Å"}, "lowest_mixture_of_other_formulas": [{"formula": "Y5Ru2", "space_group": "C2/c", "share_of_atoms": 0.583, "formation_energy_eV_per_atom": -0.323, "structure_is_from": "the Materials Project"}, {"formula": "Y2Au", "space_group": "Pnma", "share_of_atoms": 0.25, "formation_energy_eV_per_atom": -0.709, "structure_is_from": "the Materials Project"}, {"formula": "YAu", "space_group": "Cmcm", "share_of_atoms": 0.167, "formation_energy_eV_per_atom": -0.957, "structure_is_from": "the Materials Project"}], "energy_above_that_mixture_meV_per_atom": 18}, "structure": {"cell": {"a": 8.384, "b": 12.258, "c": 6.303, "beta": 104.35}, "sites": [["Y", "8f", 0.101, 0.1712, 0.0328], ["Y", "8f", 0.1999, 0.4224, 0.4285], ["Ru", "4e", 0, 0.0022, 0.25], ["Au", "4e", 0, 0.6293, 0.25]], "relaxed_in": "r²SCAN", "before_relaxation": {"source": "a calculated one from the Alexandria database", "space_group": "C2/c", "cell": {"a": 8.398, "b": 12.378, "c": 6.281, "beta": 104.74}, "sites": [["Y", "8f", 0.1016, 0.1728, 0.0358], ["Y", "8f", 0.2021, 0.4218, 0.4228], ["Ru", "4e", 0, 0.0016, 0.25], ["Au", "4e", 0, 0.6282, 0.25]]}}, "notes_on_the_results": {"notes": ["No lower state came from starting with parallel or opposed spins. The relaxation ended with a net 0.18 μB in its cell of 12 atoms, which counts as only a trace, so the final run had no spin."]}, "run_times": {"relaxation_and_ground_state": ["The learned potential PET-MAD, first guess at the structure, which DFT may not use (12 atoms): 11 s on 4 vCPUs (AMD EPYC).", "Our DFT code, r²SCAN single point, 2 runs (12 atoms): 17 s (120 k-points, light settings) and 34 s (30 k-points, spin-polarised) on 4 vCPUs (AMD EPYC).", "Our DFT code, r²SCAN single point, 17 runs (12 atoms): from 14 s (288 k-points) to 60 s (120 k-points, spin-polarised, light settings) on 16 vCPUs, summing to 8.1 min.", "Our DFT code, r²SCAN relaxation (12 atoms, 150 k-points, spin-polarised, 5 steps): 2.1 min on 16 vCPUs (AMD EPYC).", "Our DFT code, r²SCAN single point with band energies (12 atoms, 160 k-points, bands at 212 k-points): 19 s on 16 vCPUs (AMD EPYC).", "Our DFT code, r²SCAN single point with density of states (12 atoms, 80 k-points, 640-point k-mesh for the density of states): 14 s on 16 vCPUs (AMD EPYC).", "Our DFT code, r²SCAN+SOC single point with density of states (12 atoms, 80 k-points, 640-point k-mesh for the density of states): 57 s on 16 vCPUs (AMD EPYC).", "Together these used 3.2 vCPU-hours."]}}